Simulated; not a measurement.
{"formula": "Ba3SrSi2", "space_group": "Pmc2_1", "property": "lattice thermal conductivity", "of": {"temperature_K": 300}, "method": {"name": "the phonons' Boltzmann equation with three-phonon, four-phonon and isotope scattering, and wave-like tunnelling between branches, on forces from r²SCAN", "program": "The DFT code, phono3py 4.13 and FourPhonon 1.3, with our own scripts for the force constants", "known_error": "In our test of r²SCAN near 300 K on 44 crystals that are bonded in three dimensions, it lay typically 13% above single crystals' measured values and 50% above polycrystals', and one in ten was off by a factor of 2."}, "notes": ["Ba and Sr are ordered here on sites with like surroundings, over which a real sample may mix them at random. The conductivity is the ordered model's. Scattering by disorder is left out, so the disordered alloy's may be several times lower, above all where it mixes unlike masses.", "The conductivity is a mean over directions, for the perfect lattice as it is at 0 K, whether or not that survives to this temperature.", "The force constants were fitted to the forces in 118 randomly displaced supercells, with Born charges found by perturbation theory with r²SCAN.", "The strongest bonds set the cubic forces' share, which says little of a loosely held atom.", "The carriers' medians are weighted by the heat that each mode carries, and that of the free path needn't be the product of the other two. These medians follow whichever modes still carry the heat, so more scattering can raise them.", "Branches are counted from the lowest at each wavevector.", "The phonons' mesh has 637 wavevectors, and a listed mode's share of the heat is that of all its equivalent wavevectors together. The modes nearest Γ also stand for the longer waves that the mesh misses, so their shares, and those of the lowest frequencies, depend on the mesh.", "Tunnelling between branches is in the conductivity, and is left out of the shares of the heat and of the medians.", "An element's sites are numbered in the order in which the structure lists them.", "Wavevectors q are in the reciprocal axes of the conventional cell."], "caution": "The crystal's structure or ground state is in some doubt; see the notes after the results.", "values": {"conductivity_W_per_m_K": 0.89, "conductivity_by_axis_W_per_m_K": {"a": 0.93, "b": 0.81, "c": 0.92}, "isotopically_pure_conductivity_W_per_m_K": 0.89, "conductivity_in_100_nm_grains_W_per_m_K": 0.7, "conductivity_by_axis_within_one_100_nm_grain_W_per_m_K": {"a": 0.73, "b": 0.63, "c": 0.73}, "frequency_below_which_heat_is_carried_in_100_nm_grains_cm-1": {"50%": 33, "90%": 89}, "percent_of_heat_by_the_lowest_three_branches_in_100_nm_grains": 56, "lattice_thermal_diffusivity_mm2_per_s": 0.83, "isochoric_heat_capacity_MJ_per_m3_K": 1.07, "heat_carriers": {"median_free_path_nm": 17, "median_speed_km_per_s": 1.5, "median_lifetime_ps": 10, "percent_of_heat_capacity_that_carries_half_the_heat": 0.94}, "frequency_below_which_heat_is_carried_cm-1": {"50%": 27, "90%": 80}, "percent_of_heat_by_frequency_cm-1": {"0 to 20": 37, "20 to 40": 33, "40 to 60": 12, "60 to 80": 8, "80 to 100": 5, "100 to 120": 2, "over 120": 3}, "percent_of_heat_by_branch": {"1": 17, "2": 25, "3": 24, "4": 5, "5": 4, "6": 3, "7 to 36": 22}, "modes_that_carry_the_most_heat": [{"branch": 3, "at": "q = (1/13, 0, 0)", "equivalent_wavevectors": 2, "frequency_cm-1": 15, "speed_km_per_s": 3.1, "lifetime_ps": 60, "percent_of_heat": 3.7}, {"branch": 3, "at": "q = (0, 1/7, 0)", "equivalent_wavevectors": 2, "frequency_cm-1": 15, "speed_km_per_s": 3.2, "lifetime_ps": 50, "percent_of_heat": 3.2}, {"branch": 3, "at": "q = (1/13, 1/7, 1/7)", "equivalent_wavevectors": 8, "frequency_cm-1": 27, "speed_km_per_s": 2.8, "lifetime_ps": 13, "percent_of_heat": 2.3}, {"branch": 3, "at": "q = (1/13, 1/7, 0)", "equivalent_wavevectors": 4, "frequency_cm-1": 20, "speed_km_per_s": 2.9, "lifetime_ps": 22, "percent_of_heat": 2.1}, {"branch": 3, "at": "q = (0, 1/7, 1/7)", "equivalent_wavevectors": 4, "frequency_cm-1": 23, "speed_km_per_s": 2.9, "lifetime_ps": 19, "percent_of_heat": 2.0}, {"branch": 2, "at": "q = (1/13, 0, 0)", "equivalent_wavevectors": 2, "frequency_cm-1": 10, "speed_km_per_s": 2.0, "lifetime_ps": 75, "percent_of_heat": 2.0}, {"branch": 3, "at": "q = (1/13, 0, 1/7)", "equivalent_wavevectors": 4, "frequency_cm-1": 24, "speed_km_per_s": 3.1, "lifetime_ps": 16, "percent_of_heat": 2.0}, {"branch": 3, "at": "q = (0, 0, 1/7)", "equivalent_wavevectors": 2, "frequency_cm-1": 16, "speed_km_per_s": 2.7, "lifetime_ps": 31, "percent_of_heat": 1.9}], "heat_capacity_weighted_anharmonic_linewidth_percent_of_frequency": 3.1, "cubic_forces_at_classical_thermal_displacements_percent_of_harmonic": 19, "four_phonon_percent_of_heat_carrying_phonons_scattering": 9, "tunnelling_percent_of_conductivity": 15}, "structure": {"cell": {"a": 5.372, "b": 10.114, "c": 8.278}, "sites": [["Ba", "2a", 0, 0.0798, 0], ["Ba", "2a", 0, 0.3345, 0.3673], ["Ba", "2b", 0.5, 0.1685, 0.6642], ["Sr", "2b", 0.5, 0.4166, 0.0308], ["Si", "2a", 0, 0.3514, 0.7741], ["Si", "2b", 0.5, 0.1528, 0.2586]], "relaxed_in": "r²SCAN", "starting_structure": "a calculated one from the Alexandria database"}, "ground_state": {"method": "r²SCAN", "program": "dft", "energy_above_hull_meV_per_atom": 34, "magnetic_order": "none"}, "notes_on_the_results": {"notes": ["The conductivity would be 9% higher without four-phonon scattering, and unchanged in the relaxation-time approximation.", "Our own correction for the longest sound waves, which phono3py's mesh samples poorly, gives 12% of the conductivity.", "The grains' walls are taken to scatter every phonon. The conductivity in grains includes 0.13 W/(m K) of tunnelling, which was calculated again with the walls' scattering added to the modes' widths. The values by axis within one grain include tunnelling.", "Tunnelling isn't calculated again for the mean values without four-phonon scattering and with one isotope of each element, but is held at 0.13 W/(m K).", "By the fitted force constants, the lowest optical mode at Γ is 38 cm⁻¹, moving the atoms mostly along a, with 68% of its kinetic energy on Ba (49% on Ba1 and 11% on Ba3), 21% on Sr and 11% on Si; and the lowest mode of the waves that double the cell, at q = (0, 1/2, 0), is 20 cm⁻¹, moving the atoms mostly along a, with 77% of its kinetic energy on Ba (37% on Ba1 and 35% on Ba3), 13% on Sr and 11% on Si. Under 40 cm⁻¹ the fit can be off by tens of cm⁻¹, and can hide a weak instability. A mode can be low because its atoms are heavy, so these shares needn't show which atom is held most loosely.", "A separate calculation of its harmonic spectrum, by frozen waves, found no imaginary mode at its own wavevectors.", "The remaining notes are on the crystal's structure and ground state.", "In r²SCAN, a gap as narrow as this crystal's is often half the real one, or less."]}, "run_times": {"this_property": ["Drawing of randomly displaced supercells: 2 s on 4 vCPUs (AMD EPYC).", "r²SCAN single point, 122 runs: from 15 s (36 atoms, 15 k-points) to 1.7 min (60 atoms, 40 k-points) on 16 vCPUs, summing to 67 min.", "r²SCAN DFPT permittivity and Born charges with their ground state (12 atoms, 90 k-points, 350-point k-mesh for the density and further k-points of its own for the field's response): 3.7 min on 16 vCPUs (AMD EPYC).", "phono3py and FourPhonon, phonon Boltzmann transport with three-phonon scattering and randomly sampled four-phonon processes, after a fit of force constants to given forces (12 atoms, 637 three-phonon q-points): 3.0 min on 16 vCPUs (AMD EPYC).", "Together these used 20 vCPU-hours."]}}